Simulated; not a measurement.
{"title": "GaCl₃(g) + H* → GaCl₂* + HCl(g), at a surface N adatom on H-covered AlN(0001)-2×2 with N adatoms", "sort": "exchange with a surface group", "process": "epitaxy on AlN from the vapour, or its doping, pretreatment or contamination", "equation": "GaCl₃(g) + H* → GaCl₂* + HCl(g)", "surface": "H-covered AlN(0001)-2×2 with N adatoms: the face that ends in Al, with one adatom over a hollow and one rest atom in each 2×2 unit. Each dangling bond bears H. The site is a surface N atom. In the equation, * marks a group on the surface.", "molecules": ["gallium trichloride"], "series": [{"series": "exchange with a surface group, as the reaction changes (crystal: AlN; face: (0001)-2×2 with N adatoms; cover of the other sites: H; at a surface N adatom)", "what_changes": "the reaction", "here": "GaCl₃(g) + H* → GaCl₂* + HCl(g)"}, {"series": "exchange with a surface group, as the crystal changes (reaction: GaCl₃(g) + H* → GaCl₂* + HCl(g); face: (0001)-2×2 with N adatoms; cover of the other sites: H; at a surface N adatom)", "what_changes": "the crystal", "here": "AlN"}, {"series": "exchange with a surface group, as the face changes (reaction: GaCl₃(g) + H* → GaCl₂* + HCl(g); crystal: AlN; cover of the other sites: H)", "what_changes": "the face", "here": "(0001)-2×2 with N adatoms, at a surface N adatom"}], "method": {"slab": "The slab has 8 atomic layers, and was built at the bulk's r²SCAN+rVV10 lattice constants. Its lowest two layers are held, as is the underside's ending of H on three dangling bonds in four and BF₃ on the fourth. The top's reconstruction and cover were chosen, and weren't tested against others. For this record DFT relaxed all but the 45 held atoms of the slab's 126 (Al₄₈B₃N₅₁H₁₅F₉), in a periodic cell of 10.75 by 10.75 Å at 120° (1.00 nm²) that is 27.5 Å high.", "dft": "Plane-wave PAW DFT in our DFT code, with a cutoff of 570 eV (around which the plane waves fade out), a 2×2 mesh of k-points shifted from Γ by 0.5 and 0.5 of a step, Gaussian smearing of 0.02 eV and a dipole correction. Each gas is one molecule in a box, at the same cutoff. Structures were converged on r²SCAN+rVV10's own forces, to 0.03 eV/Å unless a doubt says otherwise, by our optimiser, in which a learned potential only chooses the next point. Each energy is then a single point with a search for lower electronic states, magnetic ones included. The values in HSE06-D3(BJ), rev-vdW-DF2, RPBE and ωB97M-V are such single points on r²SCAN+rVV10's structures, and not those methods' own minima or saddles. RPBE has no dispersion term, so can put a state that dispersion binds, as it does a large adsorbed molecule, far too high. The values on a finer k-mesh are single points on the same structures. VASP 6.6.1 repeated r²SCAN+rVV10's single points, with its own PAW datasets and a cutoff of 600 eV.", "search": "Paths were searched with the potential PET-MAD (PET-MAD-S 1.6, learned from r²SCAN without spin), with D3(BJ) added. From 1 choice of reacting atoms it relaxed 240 poses with the bonds half made, tried to climb from 47 of them to saddles, and drove the bonds from 78 other starts, and found 3 paths, repeats included. One of the lowest paths was then tried in DFT. A path, or another reaction altogether, may exist.", "zero_point_terms": "They are harmonic, from the vibrations of 9 atoms at and around the reacting bonds, with all the others held. Each is for r²SCAN+rVV10's own states, and needn't suit a method whose value is between others.", "warnings": "The optimiser's points go through the program's interface for dynamics, which can warn of a trajectory's energy whenever the search jumps to an unrelated structure. A real change of electronic state at a given structure shows against its single point, and is then listed as a doubt."}, "known_errors": ["This sort of step hasn't been checked against measurements. Where 17 of our saddles' energies from the gas were set against experiments, mostly for small molecules on silicon and metals, r²SCAN+rVV10 was off by 0.38 eV on average (70% of their mean size), and too low in 16. On the same structures the error was 0.30 eV (55%) in rev-vdW-DF2, 0.28 eV (51%) in RPBE.", "In 94 random steps of this kind, a second search with two to four times the tries found a path more than 0.1 eV lower, or one with no barrier, in 6, where barriers averaged 1.0 eV. Six slower ones hadn't ended, and neither search can find a mechanism that wasn't among its routes.", "On our structures, mostly of non-metals, VASP's single points repeated 133 of r²SCAN+rVV10's barriers to 0.008 eV on average (1% of their mean size), and 159 reaction energies to 0.012 eV (1%). A finer k-mesh moved such values by under 0.01 eV on average (under 1%), and by 0.17 eV at most.", "Energies are electronic ones, extrapolated to no smearing, with no zero-point, thermal or entropy terms and no spin–orbit coupling. They hold for this slab and coverage, and the slab's size wasn't varied for this case."], "reacting_bonds": {"where_the_product's_search_began": "the molecule's Cl atom bonds to the surface group's H atom, and the rest of the molecule stays on the surface", "bonds_to_form": ["Cl128–H125"], "bonds_to_break": ["N119–H125"], "pairs_that_the_search_drew_together": ["Ga127–N119"], "bonds_free_to_break_or_stay": ["Ga127–Cl128"]}, "outcome": "No path for this step was found, so the barrier is unknown. One search ended thus: “It reacted in another way first.” The product is the lowest that a separate search with the potential found, relaxed by DFT.", "values": [{"quantity": "barrier", "definition": "No path was found.", "eV": null}, {"quantity": "adsorption energy", "definition": "The energy of the adsorbed complex less that of the reactants apart. It's negative where the gas binds. The value includes a change of the surface's own, in which Al6–N119 parted. Only places near the reacting sites were searched.", "eV": null}, {"quantity": "reaction energy", "definition": "The energy of the products apart less that of the reactants apart. It's negative where the step releases energy.", "eV": {"r²SCAN+rVV10": 0.23, "HSE06-D3(BJ)": 0.02, "rev-vdW-DF2": 0.29, "RPBE": 0.79, "ωB97M-V": 0.22, "r²SCAN+rVV10 on a finer k-mesh": 0.23, "r²SCAN+rVV10 in VASP": 0.22}, "agreement": "The slab's 4 methods with dispersion agree on the sign, and span 0.27 eV, or 117% of r²SCAN+rVV10's value. RPBE, without dispersion, has the same sign as r²SCAN+rVV10.", "zero_point_term_to_add_eV": {"r²SCAN+rVV10": -0.13}}], "states": {"about": "All of these are r²SCAN+rVV10's, unless a key names another method. An atom's number is its place in the cell, and a bonded neighbour is any atom within about 1.3 times the sum of the covalent radii, which at a saddle can be a mere contact. Energies count from the surface before the step, with any arriving gas far away. Stiff vibrations are the harmonic ones above 1300 cm⁻¹, of the atoms around the reacting bonds alone. A slab's gap and edges are those of the whole thin slab at its k-points, surface states and underside included, so they aren't the material's own. Those points omit Γ, so they can overstate even the slab's gap, and serve only to compare states. Where a molecule has no bound empty level, its LUMO is a state of its box. The dipole is the whole cell's, and is positive where its positive end is on top.", "in_order": [{"state": "the surface before the step", "is": "a minimum", "lengths_Å": {"N119–H125": 1.01}, "stiff_vibrations_per_cm": [3555], "bonded_neighbours_Å": {"N119": "H125 1.01, Al10 1.99, Al7 2.00, Al6 2.00", "H125": "N119 1.01"}, "bader_charges_e": {"N119": -1.99, "H125": 0.37}, "gap_eV": {"r²SCAN+rVV10": 4.36, "HSE06-D3(BJ)": 5.11}, "band_edges_from_the_vacuum_eV": {"r²SCAN+rVV10": {"highest_filled": -6.33, "lowest_empty": -1.97}, "HSE06-D3(BJ)": {"highest_filled": -6.86, "lowest_empty": -1.75}}, "dipole_e_Å": 1.11}, {"state": "the arriving gas", "is": "a molecule of GaCl₃", "lengths_Å": {"Ga127–Cl128": 2.1}, "bonded_neighbours_Å": {"Ga127": "Cl129 2.10, Cl128 2.10, Cl130 2.10", "Cl128": "Ga127 2.10"}, "bader_charges_e": {"Ga127": 1.61, "Cl128": -0.54}, "homo_lumo_gap_eV": {"r²SCAN+rVV10": 5.66, "HSE06-D3(BJ)": 6.61}}, {"state": "the adsorbed complex", "is": "a minimum off the path, the lowest that was found with the gas whole, which may lie at another site", "energy_eV": -1.73, "lengths_Å": {"Ga127–Cl128": 2.23, "Ga127–N119": 1.9, "Cl128–Al9": 2.99}, "stiff_vibrations_per_cm": [3406], "bonded_neighbours_Å": {"Al9": "N23 1.88, N21 1.90, N120 2.00, N19 2.01", "N119": "H125 1.02, Ga127 1.90, Al10 2.02, Al7 2.02", "Ga127": "N119 1.90, Cl130 2.13, Cl129 2.23, Cl128 2.23", "Cl128": "Ga127 2.23"}, "bader_charges_e": {"Al9": 2.48, "N119": -1.77, "Ga127": 1.67, "Cl128": -0.69, "sum over the atoms from the gas": -0.29}, "gap_eV": {"r²SCAN+rVV10": 4.07, "HSE06-D3(BJ)": 4.81}, "dipole_e_Å": 0.41, "other_bonds_since_the_reactants": "Al6–N119 parted"}, {"state": "the surface after the step", "is": "a minimum", "lengths_Å": {"Ga127–N119": 1.85}, "bonded_neighbours_Å": {"N119": "Ga127 1.85, Al7 1.97, Al10 2.00, Al6 2.06", "Ga127": "N119 1.85, H124 1.90, Cl130 2.13, Cl129 2.22"}, "bader_charges_e": {"N119": -2.12, "Ga127": 1.58}, "gap_eV": {"r²SCAN+rVV10": 4.02, "HSE06-D3(BJ)": 4.81}, "band_edges_from_the_vacuum_eV": {"r²SCAN+rVV10": {"highest_filled": -7.02, "lowest_empty": -3.0}, "HSE06-D3(BJ)": {"highest_filled": -7.59, "lowest_empty": -2.78}}, "dipole_e_Å": 0.53, "other_bonds_since_the_reactants": "H124–Ga127 formed"}, {"state": "the leaving gas", "is": "a molecule of HCl", "lengths_Å": {"Cl128–H125": 1.28}, "stiff_vibrations_per_cm": [2971], "bonded_neighbours_Å": {"H125": "Cl128 1.28", "Cl128": "H125 1.28"}, "bader_charges_e": {"H125": 0.29, "Cl128": -0.29}, "homo_lumo_gap_eV": {"r²SCAN+rVV10": 7.77, "HSE06-D3(BJ)": 8.29}}]}, "structures": {"about": "Positions in Å of the reacting groups and the atoms that hold them, with the vacuum along +z. The slab is periodic in its plane, so two bonded atoms may be printed a cell apart. The minima and saddles are r²SCAN+rVV10's.", "the surface before the step": "Al6 3.49 3.27 16.15; Al7 1.08 4.66 16.15; Al10 3.49 6.05 16.15; N119 2.69 4.66 17.33; H124 0.89 7.75 17.65; H125 2.69 4.66 18.35", "the surface after the step": "Al6 3.47 3.31 16.21; Al7 1.07 4.67 16.08; Al10 3.50 6.08 16.07; N119 2.60 4.81 17.32; H124 0.99 7.23 17.63; Ga127 2.05 6.01 18.62; Cl129 3.61 7.56 18.96; Cl130 0.74 5.60 20.25"}, "run_times": ["relaxations with the learned potential PET-MAD and D3(BJ) (126 atoms): 55 s on 8 vCPUs (AMD EPYC).", "search for the step's paths with the learned potential PET-MAD and D3(BJ), 2 runs (130 atoms): 7,434 to 8,141 s each on 16 vCPUs (AMD EPYC, Intel Xeon).", "search for the lowest product with the learned potential PET-MAD and D3(BJ) (130 atoms): 392 s on 16 vCPUs (AMD EPYC).", "r²SCAN+rVV10 relaxation in our DFT code, with the learned potential PET-MAD choosing the steps, 3 runs (126 to 130 atoms): 48 to 137 s each on 16 vCPUs (AMD EPYC, Intel Xeon).", "r²SCAN+rVV10 single point in our DFT code, with a search for lower electronic states, 6 runs (126 to 130 atoms): 180 to 484 s each on 16 vCPUs (AMD EPYC, AMD EPYC 9755, Intel Xeon).", "r²SCAN+rVV10 relaxation of a molecule in our DFT code, with the learned potential PET-MAD choosing the steps, 2 runs (2 to 4 atoms): 12 to 28 s each on 8 vCPUs (AMD EPYC).", "r²SCAN+rVV10 single point of a molecule in our DFT code, with a search for lower electronic states, 4 runs (2 to 4 atoms): 19 to 25 s each on 8 vCPUs (AMD EPYC, AMD EPYC 9755).", "rev-vdW-DF2 single point of a molecule in our DFT code, with a search for lower electronic states, 2 runs (2 to 4 atoms): 19 to 67 s each on 8 vCPUs (AMD EPYC, Intel Xeon).", "RPBE single point of a molecule in our DFT code, with a search for lower electronic states, 2 runs (2 to 4 atoms): 6 to 11 s each on 8 vCPUs (AMD EPYC).", "HSE06-D3(BJ) single point of a molecule in our DFT code, with a search for lower electronic states, 2 runs (2 to 4 atoms): 10 to 22 s each on 8 vCPUs (AMD EPYC).", "ωB97M-V single point of a molecule in our DFT code, with a search for lower electronic states, 2 runs (2 to 4 atoms): 34 to 66 s each on 8 vCPUs (AMD EPYC).", "rev-vdW-DF2 single point in our DFT code, with a search for lower electronic states, 3 runs (126 to 130 atoms): 89 to 132 s each on 16 vCPUs (AMD EPYC).", "RPBE single point in our DFT code, with a search for lower electronic states, 3 runs (126 to 130 atoms): 48 to 104 s each on 16 vCPUs (AMD EPYC, Intel Xeon).", "HSE06-D3(BJ) single point in our DFT code, with a search for lower electronic states (126 atoms): 700 s on 16 vCPUs (Intel Xeon).", "ωB97M-V single point in our DFT code, with a search for lower electronic states (126 atoms): 2,924 s on 16 vCPUs (Intel Xeon).", "HSE06-D3(BJ) single point in our DFT code, with a search for lower electronic states, 2 runs (128 to 130 atoms): 20 to 23 s each on one H100.", "ωB97M-V single point in our DFT code, with a search for lower electronic states, 2 runs (128 to 130 atoms): 58 to 60 s each on one H100.", "r²SCAN+rVV10 force constants by finite differences in our DFT code, 3 runs (126 to 130 atoms): 455 to 1,227 s each on 16 vCPUs (AMD EPYC, Intel Xeon).", "r²SCAN+rVV10 force constants by finite differences in our DFT code, 2 runs (2 to 4 atoms): 45 to 98 s each on 8 vCPUs (AMD EPYC, AMD EPYC 9755).", "r²SCAN+rVV10 search for saddles and their ends in our DFT code, with the learned potential PET-MAD choosing the steps (130 atoms): 12,096 s on 16 vCPUs (Intel Xeon)."]}